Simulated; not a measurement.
{"formula": "Gd2HfO5", "space_group": "C2/c", "property": "lattice thermal conductivity", "of": {"temperature_K": 300}, "method": {"name": "the phonons' Boltzmann equation with three-phonon, four-phonon and isotope scattering but none by spins, and wave-like tunnelling between branches, on forces from r²SCAN", "program": "The DFT code, phono3py 4.13 and FourPhonon 1.3, with our own scripts for the force constants", "known_error": "In our test of r²SCAN near 300 K on 44 crystals that are bonded in three dimensions, it lay typically 13% above single crystals' measured values and 50% above polycrystals', and one in ten was off by a factor of 2. None of those was a metal or a magnet, or held hydrogen."}, "notes": ["The crystal is taken as perfectly ordered, and any mixing of its elements on one kind of site, as in a solid solution, would usually lower the conductivity, and greatly if their masses differ widely.", "The conductivity is a mean over directions, for the perfect lattice as it is at 0 K, whether or not that survives to this temperature.", "The force constants were fitted to the forces in 86 randomly displaced supercells, with Born charges found by perturbation theory with PBEsol, on the crystal as relaxed in that.", "The forces are those of the antiferromagnetic state that was calculated, at 0 K. Heat that the spins carry is left out, and so is their scattering of phonons. That scattering would lower the lattice's part, above all where the spins are disordered. In our test at 300 K, MnF₂, MnO and MnTe, and NiO and Fe₂O₃ with a U, came out at 0.7 to 1.4 times their measured conductivities, but Cr₂O₃ at 3.4 times.", "The strongest bonds set the cubic forces' share, which says little of a loosely held atom.", "The carriers' medians are weighted by the heat that each mode carries, and that of the free path needn't be the product of the other two. These medians follow whichever modes still carry the heat, so more scattering can raise them.", "Branches are counted from the lowest at each wavevector.", "The phonons' mesh has 378 wavevectors, and a listed mode's share of the heat is that of all its equivalent wavevectors together. The modes nearest Γ also stand for the longer waves that the mesh misses, so their shares, and those of the lowest frequencies, depend on the mesh.", "Tunnelling between branches is in the conductivity, and is left out of the shares of the heat and of the medians.", "The heat capacity and the diffusivity too are the vibrations' alone.", "Wavevectors q are in the reciprocal axes of the conventional cell.", "The values leave out spin–orbit coupling.", "The remaining notes are on the crystal's structure and ground state.", "The gap in r²SCAN is typically 20 to 30% too narrow, by our tests.", "r²SCAN can choose the wrong magnetic order, or give one to a crystal that really has none."], "caution": "The crystal's structure or ground state is in some doubt; see the notes after the results.", "structure": {"cell": {"a": 12.011, "b": 5.507, "c": 7.67, "beta": 113.87}, "sites": [["Gd", "8f", 0.1426, 0.4878, 0.2624], ["Hf", "4a", 0, 0, 0], ["O", "4e", 0, 0.1704, 0.25], ["O", "8f", 0.0761, 0.3221, 0.9624], ["O", "8f", 0.1711, 0.1599, 0.6421]], "relaxed_in": "r²SCAN", "starting_structure": "a calculated one from the Alexandria database"}, "values": {"conductivity_W_per_m_K": 2.0, "conductivity_by_axis_W_per_m_K": {"a": 2.1, "b": 1.9, "c": 1.8}, "principal_conductivities_W_per_m_K": [1.8, 1.9, 2.2], "isotopically_pure_conductivity_W_per_m_K": 2.0, "conductivity_in_100_nm_grains_W_per_m_K": 1.8, "conductivity_by_axis_within_one_100_nm_grain_W_per_m_K": {"a": 1.8, "b": 1.7, "c": 1.6}, "frequency_below_which_heat_is_carried_in_100_nm_grains_cm-1": {"50%": 74, "90%": 278}, "percent_of_heat_by_the_lowest_three_branches_in_100_nm_grains": 46, "lattice_thermal_diffusivity_mm2_per_s": 0.85, "isochoric_heat_capacity_MJ_per_m3_K": 2.32, "heat_carriers": {"median_free_path_nm": 4.9, "median_speed_km_per_s": 1.8, "median_lifetime_ps": 2.7, "percent_of_heat_capacity_that_carries_half_the_heat": 2.7}, "frequency_below_which_heat_is_carried_cm-1": {"50%": 65, "90%": 255}, "percent_of_heat_by_frequency_cm-1": {"0 to 50": 42, "50 to 100": 24, "100 to 150": 13, "150 to 200": 6, "200 to 250": 5, "250 to 300": 2, "300 to 350": 1, "350 to 400": 2, "over 400": 5}, "percent_of_heat_by_branch": {"1": 17, "2": 24, "3": 12, "4": 6, "5": 2, "6": 2, "7 to 48": 36}, "modes_that_carry_the_most_heat": [{"branch": 2, "at": "q = (0, 1/9, 0)", "equivalent_wavevectors": 2, "frequency_cm-1": 18, "speed_km_per_s": 2.7, "lifetime_ps": 46, "percent_of_heat": 3.2}, {"branch": 2, "at": "q = (0, 0, 1/7)", "equivalent_wavevectors": 2, "frequency_cm-1": 17, "speed_km_per_s": 3.1, "lifetime_ps": 34, "percent_of_heat": 3.1}, {"branch": 1, "at": "q = (1/3, 0, 0)", "equivalent_wavevectors": 2, "frequency_cm-1": 21, "speed_km_per_s": 1.9, "lifetime_ps": 53, "percent_of_heat": 2.5}, {"branch": 2, "at": "q = (0, 1/9, 1/7)", "equivalent_wavevectors": 4, "frequency_cm-1": 29, "speed_km_per_s": 2.9, "lifetime_ps": 14, "percent_of_heat": 2.1}, {"branch": 2, "at": "q = (1/3, 1/9, −1/7)", "equivalent_wavevectors": 4, "frequency_cm-1": 33, "speed_km_per_s": 2.9, "lifetime_ps": 10, "percent_of_heat": 1.8}, {"branch": 2, "at": "q = (1/3, 0, 0)", "equivalent_wavevectors": 2, "frequency_cm-1": 28, "speed_km_per_s": 2.5, "lifetime_ps": 19, "percent_of_heat": 1.6}, {"branch": 1, "at": "q = (0, 0, 1/7)", "equivalent_wavevectors": 2, "frequency_cm-1": 13, "speed_km_per_s": 2.2, "lifetime_ps": 34, "percent_of_heat": 1.6}, {"branch": 3, "at": "q = (0, 0, 1/7)", "equivalent_wavevectors": 2, "frequency_cm-1": 32, "speed_km_per_s": 4.4, "lifetime_ps": 7.9, "percent_of_heat": 1.4}], "heat_capacity_weighted_anharmonic_linewidth_percent_of_frequency": 3.6, "cubic_forces_at_classical_thermal_displacements_percent_of_harmonic": 15, "four_phonon_percent_of_heat_carrying_phonons_scattering": 13, "tunnelling_percent_of_conductivity": 23}, "ground_state": {"method": "r²SCAN", "program": "dft", "energy_above_hull_meV_per_atom": 60, "magnetic_order": "antiferromagnetic"}, "notes_on_the_results": {"notes": ["The direction of the lowest principal value lies 8° from c.", "The conductivity would be 13% higher without four-phonon scattering, and unchanged in the relaxation-time approximation.", "Our own correction for the longest sound waves, which phono3py's mesh samples poorly, gives 9% of the conductivity.", "The grains' walls are taken to scatter every phonon. The conductivity in grains includes 0.46 W/(m K) of tunnelling, which was calculated again with the walls' scattering added to the modes' widths. The values by axis within one grain include tunnelling.", "Tunnelling isn't calculated again for the mean values without four-phonon scattering and with one isotope of each element, but is held at 0.46 W/(m K).", "By the fitted force constants, the lowest optical mode at Γ is 60 cm⁻¹, with 88% of its kinetic energy on Gd and 12% on O; and the lowest mode of the waves that double the cell, at the zone-boundary point q = (1, 0, 0), is 35 cm⁻¹, moving the atoms mostly along c, with 66% of its kinetic energy on Gd and 24% on Hf. Under 40 cm⁻¹ the fit can be off by tens of cm⁻¹, and can hide a weak instability. A mode can be low because its atoms are heavy, so these shares needn't show which atom is held most loosely.", "A separate calculation of its harmonic spectrum, by frozen waves, found no imaginary mode at its own wavevectors.", "The remaining notes are on the crystal's structure and ground state.", "Another structure of this formula, one from the Materials Project in space group Pnma, lies 11 meV per atom below the crystal."]}, "run_times": {"this_property": ["Drawing of randomly displaced supercells: 2 s on 4 vCPUs (AMD EPYC).", "r²SCAN single point, 90 runs (spin-polarised): from 16 s (64 atoms, 4 k-points) to 66 s (80 atoms, 9 k-points) on 16 vCPUs, summing to 45 min.", "PBEsol single point (16 atoms, 36 k-points, spin-polarised): 23 s on 4 vCPUs (AMD EPYC).", "PBEsol single point (16 atoms, 200 k-points, spin-polarised): 34 s on 16 vCPUs (Intel Xeon).", "PBEsol relaxation (16 atoms, 36 k-points, spin-polarised, 6 steps): 14 s on 16 vCPUs (AMD EPYC).", "PBEsol single point with band energies, 2 runs (16 atoms, 200 k-points, spin-polarised): 28 s (bands at 53 k-points) and 40 s (bands at 158 k-points) on 16 vCPUs.", "PBEsol DFPT permittivity and Born charges with their ground state (16 atoms, 45 k-points, further k-points of its own for the field's response, spin-polarised): 57 s on 16 vCPUs (AMD EPYC).", "phono3py and FourPhonon, phonon Boltzmann transport with three-phonon scattering and randomly sampled four-phonon processes, after a fit of force constants to given forces (16 atoms, 378 three-phonon q-points): 3.8 min on 16 vCPUs (Intel Xeon).", "Together these used 14 vCPU-hours."]}}